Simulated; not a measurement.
{"formula": "Ni3Ge2S2", "space_group": "R-3m", "property": "plasma frequency and Fermi velocity", "method": {"name": "r²SCAN", "program": "The DFT code and BoltzTraP2 26.3.1", "known_error": "In our tests on 28 metals, its plasma frequencies missed the measured ones by 13% in the median and were mostly too high, most of all in the magnets Fe and FeSn, at 1.7 and 2.6 times the measured."}, "notes": ["BoltzTraP2 interpolated the bands from 580 irreducible k-points. The sums over the Fermi surface are at 300 K, without spin–orbit coupling. The plasma frequency is Drude's, unscreened. All electrons are taken to have one mean free path λ, which isn't calculated. Correlations that make electrons heavier are left out."], "structure": {"cell": {"a": 5.328, "c": 12.39}, "sites": [["Ni", "9d", 0.5, 0, 0.5], ["Ge", "3a", 0, 0, 0], ["Ge", "3b", 0, 0, 0.5], ["S", "6c", 0, 0, 0.2869]], "relaxed_in": "r²SCAN", "starting_structure": "a calculated one from the Alexandria database"}, "values": {"plasma_frequency_eV": 3.11, "rms_fermi_velocity_1e5_m_per_s": 2.98, "resistivity_times_mean_free_path_1e-16_ohm_m2": 17.4, "lowest_plasma_frequency_eV": 2.88, "highest_plasma_frequency_eV": 3.22, "resistivity_times_mean_free_path_along_best_axis_1e-16_ohm_m2": 16.1, "resistivity_times_mean_free_path_along_worst_axis_1e-16_ohm_m2": 20.7}, "ground_state": {"method": "r²SCAN", "program": "dft", "energy_above_hull_meV_per_atom": 141, "magnetic_order": "none"}, "notes_on_the_results": {"notes": ["The plasma frequency is 3.22 eV in the ab plane and 2.88 along c, with a root mean square of 3.11. On their own k-mesh, these sums have 0.61 states per eV and atom at the Fermi level.", "The resistivity times λ is 16.1 × 10⁻¹⁶ Ω m² in the ab plane and 20.7 along c, with a harmonic mean of 17.4."]}, "run_times": {"this_property": ["r²SCAN single point with band energies, 2 runs (7 atoms, 8×8×8 k-mesh): 9 s (bands at 85 k-points) and 15 s (bands at 231 k-points) on 4 vCPUs (AMD EPYC).", "r²SCAN single point with band energies, 3 runs (7 atoms, 8×8×8 k-mesh): from 9 s (bands at 580 k-points) to 10 s (bands at 320 k-points) on 16 vCPUs (AMD EPYC), summing to 29 s.", "BoltzTraP2, band interpolation and Boltzmann transport, 3 runs (7 atoms): from 8 s (6 bands, 231 irreducible k-points) to 9 s (5 bands, 85 irreducible k-points) on 4 vCPUs (AMD EPYC), summing to 25 s.", "Together these used 11 vCPU-minutes."]}}